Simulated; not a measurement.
{"formula": "Ba2Rh2SnSi", "space_group": "P4mm", "property": "relaxed structure and formation energy", "method": {"name": "r²SCAN+rVV10", "program": "dft", "known_error": "On layered crystals in our tests, it missed measured formation enthalpies by 0.08 eV per atom and volumes by 1.9% on average. Its competing phases and elements may have used any of our builds. Put on one zero, their energies agreed within 0.13 meV per atom in nine of ten, but about one magnetic run in fifty ended in another state."}, "notes": ["A learned potential took the relaxation's first steps, and DFT finished it. No distortion of lower symmetry was looked for, except any that an order of spins or orbitals brings, so the crystal may be unstable against one.", "The values with spin–orbit coupling rest on a further run, with no atom moved and the spins started along c. All the others leave it out.", "The hull is built from a list of measured and predicted phases of these elements, in the same method. Most of those were relaxed by a learned potential and then loosely by DFT, which in a few left the potential's cell as it was.", "In our tests the cohesive energies of 22 transition metals missed by 0.4 eV per atom on average, and a compound carries its elements' errors in proportion.", "The states at the Fermi level are averaged over about 0.1 eV.", "A label such as Ba1 counts that element's sites, in the structure's order.", "The formation energy is relative to bcc Ba, fcc Rh, grey Sn and diamond Si.", "Our list of phases has no other structure of this formula, so none was compared.", "r²SCAN+rVV10 can give a metal moments that are too large, or that the real one lacks, and can choose the wrong order."], "caution": "Some of these results are doubtful; see the notes after them.", "values": {"formation_energy_eV_per_atom": -0.727, "energy_above_hull_meV_per_atom": 78, "cohesive_energy_eV_per_atom": 4.79, "band_gap_eV": 0.0, "states_at_fermi_level_per_eV_per_atom": 0.39, "unenhanced_sommerfeld_coefficient_mJ_per_K2_per_mol_of_atoms": 0.93, "density_g_per_cm3": 5.89, "volume_Å3_per_atom": 29.48, "magnetic_order": "ferromagnetic", "kind_of_order_is_decided_in_this_method": false, "net_moment_μB_per_formula_unit": 0.79, "formation_energy_with_spin_orbit_eV_per_atom": -0.726, "band_gap_with_spin_orbit_eV": 0.0, "states_at_fermi_level_with_spin_orbit_per_eV_per_atom": 0.39, "dimensions_of_bonding": 2, "is_polar": true, "nearest_neighbours_Å": {"Rh–Si": 2.36, "Rh–Sn": 2.62, "Ba–Sn": 3.42, "Ba–Si": 3.43}, "neighbours": {"Ba1": "4 Si at 3.43 Å, 4 Rh at 3.44 Å, 4 Ba at 4.24 Å and 1 Sn at 4.25 Å", "Ba2": "4 Sn at 3.42 Å, 4 Rh at 3.83 Å, 1 Si at 4.22 Å and 4 Ba at 4.24 Å", "Rh": "2 Si at 2.36 Å (128° apart), 2 Sn at 2.62 Å, 4 Rh at 3.00 Å and 2 Ba at 3.44 Å", "Sn": "4 Rh at 2.62 Å and 4 Ba at 3.42 Å", "Si": "4 Rh at 2.36 Å and 4 Ba at 3.43 Å"}, "shortest_distances_of_other_pairs_Å": {"Sn–Si": 3.95}, "lowest_mixture_of_other_formulas": [{"formula": "BaRh3Si2", "space_group": "Imma", "share_of_atoms": 0.5, "formation_energy_eV_per_atom": -0.881, "structure_is_by_analogy": true}, {"formula": "Ba2Sn", "space_group": "Pnma", "share_of_atoms": 0.25, "formation_energy_eV_per_atom": -0.788, "structure_is_from": "the Materials Project"}, {"formula": "BaRhSn", "space_group": "P2_1/c", "share_of_atoms": 0.25, "formation_energy_eV_per_atom": -0.671, "structure_is_from": "OQMD"}], "energy_above_that_mixture_meV_per_atom": 78}, "structure": {"cell": {"a": 4.241, "c": 9.832}, "sites": [["Ba", "1a", 0, 0, 0], ["Ba", "1b", 0.5, 0.5, 0.4], ["Rh", "2c", 0.5, 0, 0.7249], ["Sn", "1a", 0, 0, 0.5678], ["Si", "1b", 0.5, 0.5, 0.8297]], "relaxed_in": "r²SCAN+rVV10", "before_relaxation": {"source": "a calculated one from the Open Quantum Materials Database", "space_group": "P4mm", "cell": {"a": 4.291, "c": 9.795}, "sites": [["Ba", "1a", 0, 0, 0], ["Ba", "1b", 0.5, 0.5, 0.3973], ["Rh", "2c", 0.5, 0, 0.7239], ["Sn", "1a", 0, 0, 0.5632], ["Si", "1b", 0.5, 0.5, 0.8315]]}}, "notes_on_the_results": {"notes": ["The strongest bonds, judged by their lengths, form layers, and the shortest contact between those is Ba–Ba at 4.95 Å.", "The magnetic order is undecided, since a rougher run with opposed spins, which are slight within the atomic spheres, ended near or below parallel spins and wasn't followed up."]}, "run_times": {"relaxation_and_ground_state": ["The learned potential PET-MAD, first guess at the structure, which DFT may not use (6 atoms): 15 s on 4 vCPUs (AMD EPYC).", "r²SCAN+rVV10 single point, 8 runs: from 8 s (6 atoms, 196 k-points, light settings) to 44 s (12 atoms, 98 k-points, spin-polarised, light settings) on 4 vCPUs (AMD EPYC), summing to 2.9 min.", "r²SCAN+rVV10 single point, 2 runs (12 atoms, 108 k-points, spin-polarised, light settings): 21 to 37 s each on 16 vCPUs (AMD EPYC).", "r²SCAN+rVV10 relaxation, 4 runs (6 atoms): from 9 s (196 k-points, spin-polarised, 6 steps) to 22 s (486 k-points, spin-polarised, 5 steps) on 16 vCPUs (AMD EPYC), summing to 59 s.", "r²SCAN+rVV10 single point with band energies (6 atoms, 486 k-points, bands at 126 k-points, spin-polarised): 23 s on 16 vCPUs (AMD EPYC).", "r²SCAN+rVV10 single point with density of states (6 atoms, 147 k-points, 1,176-point k-mesh for the density of states, spin-polarised): 8 s on 16 vCPUs (AMD EPYC).", "r²SCAN+rVV10+SOC single point with density of states (6 atoms, 147 k-points, 1,176-point k-mesh for the density of states): 32 s on 16 vCPUs (AMD EPYC).", "Together these used 61 vCPU-minutes."]}}